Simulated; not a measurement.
{"formula": "Cs2K2Cd3O5", "space_group": "P-1", "property": "electric field gradients and quadrupole couplings", "method": {"name": "r²SCAN", "program": "dft", "known_error": "In our tests on 74 crystals, 83 quadrupole couplings of various elements lay typically 10% from the measured ones, and within 25% four times in five, though small ones can be far off."}, "notes": ["The gradients are for atoms at rest. Vzz is the tensor's principal value of largest size. A coupling is the size of eQVzz/h, for the isotope's tabulated quadrupole moment Q (Stone, IAEA, INDC(NDS)-0833, 2021). A site's number counts its element's sites in the structure's order.", "The remaining notes are on the crystal's structure and ground state.", "The gap of an oxide of Zn, Cd, In or tetravalent Sn in r²SCAN is often half the real one."], "caution": "Some of these results are doubtful; see the notes after them.", "values": {"sites": {"Cs1": {"Vzz_1e21_V_per_m2": 5.39, "asymmetry": 0.9, "isotope": "133Cs", "quadrupole_coupling_size_MHz": 0.447, "highest_NQR_line_MHz": 0.087}, "Cs2": {"Vzz_1e21_V_per_m2": 3.26, "asymmetry": 0.32, "isotope": "133Cs", "quadrupole_coupling_size_MHz": 0.27, "highest_NQR_line_MHz": 0.057}, "K1": {"Vzz_1e21_V_per_m2": 3.39, "asymmetry": 0.23, "Vzz_axis": "at 74° to its shortest bond (to O)", "isotope": "39K", "quadrupole_coupling_size_MHz": 4.95, "highest_NQR_line_MHz": 2.5}, "K2": {"Vzz_1e21_V_per_m2": 3.23, "asymmetry": 0.82, "Vzz_axis": "at 67° to its shortest bond (to O)", "isotope": "39K", "quadrupole_coupling_size_MHz": 4.71, "highest_NQR_line_MHz": 2.61}, "Cd1": {"Vzz_1e21_V_per_m2": 14.6, "asymmetry": 0.54}, "Cd2": {"Vzz_1e21_V_per_m2": 16.5, "asymmetry": 0.14}, "Cd3": {"Vzz_1e21_V_per_m2": 7.12, "asymmetry": 0.09}, "O1": {"Vzz_1e21_V_per_m2": -6.11, "asymmetry": 0.87, "isotope": "17O", "quadrupole_coupling_size_MHz": 3.78, "highest_NQR_line_MHz": 1.02}, "O2": {"Vzz_1e21_V_per_m2": -5.82, "asymmetry": 0.96, "isotope": "17O", "quadrupole_coupling_size_MHz": 3.6, "highest_NQR_line_MHz": 0.959}, "O3": {"Vzz_1e21_V_per_m2": -7.6, "asymmetry": 0.61, "isotope": "17O", "quadrupole_coupling_size_MHz": 4.71, "highest_NQR_line_MHz": 1.33}, "O4": {"Vzz_1e21_V_per_m2": 3.39, "asymmetry": 0.42, "isotope": "17O", "quadrupole_coupling_size_MHz": 2.1, "highest_NQR_line_MHz": 0.61}, "O5": {"Vzz_1e21_V_per_m2": -5.62, "asymmetry": 0.51, "isotope": "17O", "quadrupole_coupling_size_MHz": 3.48, "highest_NQR_line_MHz": 0.997}}}, "structure": {"cell": {"a": 6.581, "b": 9.202, "c": 9.448, "alpha": 65.91, "beta": 73.74, "gamma": 71.68}, "sites": [["Cs", "2i", 0.0523, 0.0799, 0.1504], ["Cs", "2i", 0.3922, 0.2099, 0.7483], ["K", "2i", 0.0547, 0.4498, 0.1957], ["K", "2i", 0.2426, 0.0696, 0.4783], ["Cd", "2i", 0.123, 0.642, 0.4077], ["Cd", "2i", 0.4026, 0.6829, 0.9955], ["Cd", "2i", 0.4341, 0.6682, 0.6713], ["O", "2i", 0.1121, 0.7532, 0.1554], ["O", "2i", 0.1824, 0.7796, 0.5236], ["O", "2i", 0.2315, 0.3775, 0.4607], ["O", "2i", 0.3184, 0.4982, 0.907], ["O", "2i", 0.4332, 0.8657, 0.7589]], "relaxed_in": "r²SCAN", "starting_structure": "a calculated one from the Materials Project"}, "ground_state": {"method": "r²SCAN", "program": "dft", "energy_above_hull_meV_per_atom": 0, "magnetic_order": "none"}, "notes_on_the_results": {"notes": ["Where the asymmetry is near 1, Vzz's sign and axis say little."]}, "run_times": {"this_property": ["r²SCAN single point with electric field gradients (24 atoms, 80 k-points): 21 s on 16 vCPUs (AMD EPYC)."]}}